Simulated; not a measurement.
{"material": "amorphous In₈₅Si₈Ga₇ oxide", "family": "amorphous oxide semiconductors", "design": {"base": "In", "second": "Si", "second_percent": 8, "third": "Ga", "third_percent": 7, "fourth": null, "fourth_percent": 0}, "nominal_atomic_percent": {"Ga": 2.76, "In": 33.46, "O": 60.63, "Si": 3.15}, "method": "One cell of this glass, which learned potentials quenched from the melt and DFT then relaxed. One cell's values scatter about the glass's. Springs kept the hot anions from pairing. So fast a quench leaves more disorder than a real glass has, and the composition may really crystallise or unmix. VASP then calculated the cells in r²SCAN+rVV10 at one k-point, without spin. A cell counts as relaxed if no force is over 0.15 eV/Å. A learned potential proposes how the ions follow a strain or a field, and directions in which it slides are pinned. That can leave one cell's modulus a fifth too high. The moduli are Voigt's averages, an upper bound. Neighbours are counted within 1.32 times the cation's usual distance to its three nearest anions, and their means are over the cations. The mean bond length averages each kind of bond's median. The formation energy is from the elements' crystals and molecules, whose runs had their own cutoff and k-meshes, with no correction. The electrons' responses are plain r²SCAN's. ε∞ is from our DFT code, by perturbation theory on a 3×3×3 mesh, with the cells as VASP had relaxed them. The ions' part of κ is VASP's, with Born charges from a finite field at one k-point. The spectrum is VASP's, of independent electrons on a 3×3×3 mesh, with the empty bands raised by HSE06's shift. Tauc's line is fitted where α is 30,000 to 200,000 per cm, and no gap is given where it ends well below the cells' lowest transitions. The index is at 633 nm, from our DFT code's ε∞, with that spectrum's dispersion.", "check_against_measurements": {"summary": "Against measurements on dense films and bulk glasses of oxides and oxynitrides, this method's mean error, and its root-mean-square error in a change, were: density 1% low and 5% (45 cases); Young's modulus 18% low and 21% (29 cases); index 1% high and 3% (34 cases); dielectric constant κ 3% low and 37% (76 cases); Tauc gap 13% low and 23% (31 cases, and 1 with no value). Over amorphous materials of all sorts, they were 1% high and 2% for 50 bond lengths, and 1% high and 13% for 53 coordination numbers. No formation energy or thermal conductivity was compared. Those cases had ε∞ from VASP's finite field at one k-point, so the index and κ with our DFT code's ε∞ haven't been compared with measurements.", "properties": {"density": {"bar": "met", "least_change_taken_as_resolved": "12%"}, "Young's modulus": {"bar": "missed, with an error in a change of 21% (23% among films), against a bar of 11% and 64% for predicting no change", "least_change_taken_as_resolved": "26%"}, "refractive index": {"bar": "missed, with an error in a change of 4.1% among films, against a bar of 3.5% and 19% for predicting no change", "least_change_taken_as_resolved": "7%"}, "dielectric constant κ": {"bar": "missed, with an error in a change of 37% (45% among films), against a bar of 15% and 90% for predicting no change", "least_change_taken_as_resolved": "57%"}, "mean bond length": {"bar": "missed, with an error in a change of 2.7% among films, against a bar of 2% and 22% for predicting no change", "least_change_taken_as_resolved": "4%"}, "mean coordination number": {"bar": "missed, with an error in a change of 13% (15% among films), against a bar of 10% and 69% for predicting no change", "least_change_taken_as_resolved": "17%"}}}, "atoms_in_the_cell": {"Ga": 2, "In": 34, "O": 60, "Si": 3}, "density_g_per_cm3": 6.391, "youngs_modulus_gpa": 94.972, "mean_coordination": 5.282, "mean_bond_length_angstrom": 2.124, "formation_energy_ev_per_atom": -1.886, "static_dielectric_constant": 15.669, "refractive_index": 2.122, "bulk_modulus_gpa": 95.005, "shear_modulus_gpa": 35.613, "electronic_dielectric_constant": 4.24, "hse06_gap_between_levels_at_gamma_ev": 2.237, "failures": [], "structure_from_the_learned_potential": {"cubic_cell_side_angstrom": 10.98, "positions_angstrom": {"Ga": [[0.812, 8.914, 8.629], [7.428, 9.389, 4.702]], "In": [[9.506, 7.575, 10.393], [0.733, 5.403, 8.639], [7.558, 4.245, 10.032], [0.253, 6.026, 2.72], [9.019, 9.278, 2.148], [3.857, 10.475, 1.569], [10.461, 7.701, 5.652], [2.816, 3.001, 7.552], [4.742, 7.547, 3.821], [9.869, 2.732, 8.189], [4.649, 2.167, 10.258], [4.749, 8.332, 7.003], [1.332, 2.733, 0.292], [3.114, 10.925, 8.338], [8.605, 1.519, 5.475], [6.392, 1.18, 2.81], [0.603, 10.7, 10.968], [0.779, 1.191, 3.076], [7.99, 6.363, 3.977], [4.742, 5.407, 9.059], [5.819, 3.672, 6.332], [6.622, 10.394, 10.693], [3.526, 8.178, 10.217], [8.259, 6.0, 7.676], [2.517, 5.713, 5.902], [1.437, 8.91, 2.722], [3.224, 3.734, 3.459], [0.521, 0.282, 6.186], [9.021, 9.901, 7.969], [9.054, 3.486, 2.474], [6.057, 0.648, 7.54], [3.434, 0.288, 4.904], [10.77, 4.103, 5.465], [6.526, 7.314, 0.799]], "O": [[9.521, 4.769, 8.923], [2.897, 3.953, 1.335], [2.764, 8.752, 8.328], [0.067, 2.89, 2.026], [10.88, 10.287, 2.039], [8.584, 3.188, 0.529], [7.192, 10.402, 8.713], [4.588, 5.491, 3.112], [3.765, 3.945, 5.716], [3.642, 6.15, 10.783], [6.15, 8.246, 5.369], [5.113, 7.449, 8.821], [8.291, 0.528, 0.524], [7.453, 10.31, 3.106], [8.073, 10.456, 6.034], [6.521, 4.913, 4.78], [10.0, 7.371, 1.506], [0.541, 6.036, 6.573], [2.258, 9.321, 0.506], [10.698, 1.791, 4.855], [1.475, 4.742, 4.263], [9.856, 0.83, 7.348], [4.507, 10.405, 6.648], [1.265, 4.777, 10.609], [9.003, 3.447, 6.374], [5.14, 8.931, 0.412], [8.133, 2.022, 3.492], [8.909, 6.343, 5.824], [7.649, 6.255, 10.449], [9.721, 5.025, 3.685], [7.927, 8.828, 0.404], [2.404, 1.079, 6.678], [10.967, 9.263, 6.926], [8.089, 2.192, 9.316], [10.224, 9.539, 9.825], [6.589, 7.484, 2.823], [7.251, 4.886, 2.346], [10.495, 1.712, 10.347], [4.788, 0.052, 3.423], [5.525, 4.016, 10.445], [3.463, 8.842, 2.898], [2.92, 5.15, 8.033], [8.868, 7.811, 8.332], [4.824, 0.208, 9.414], [1.992, 0.891, 1.191], [3.621, 7.347, 5.579], [2.572, 1.884, 3.867], [6.54, 4.889, 7.943], [1.911, 6.455, 1.669], [5.348, 3.061, 3.141], [5.419, 0.884, 0.876], [6.541, 1.79, 5.898], [0.736, 3.495, 7.47], [8.951, 8.351, 4.141], [0.552, 7.284, 9.471], [0.752, 7.535, 4.056], [1.205, 10.765, 8.937], [2.663, 2.285, 9.631], [1.474, 10.454, 4.415], [4.887, 2.52, 7.973]], "Si": [[2.461, 5.368, 0.625], [5.947, 4.557, 3.267], [8.882, 1.778, 10.728]]}}, "structure_relaxed_by_dft": {"cubic_cell_side_angstrom": 10.974, "positions_angstrom": {"Ga": [[0.818, 8.91, 8.626], [7.425, 9.383, 4.705]], "In": [[9.501, 7.573, 10.388], [0.73, 5.402, 8.629], [7.546, 4.244, 10.017], [0.258, 6.011, 2.717], [9.014, 9.271, 2.146], [3.864, 10.457, 1.577], [10.452, 7.701, 5.655], [2.816, 3.01, 7.541], [4.74, 7.546, 3.83], [9.865, 2.734, 8.189], [4.643, 2.164, 10.272], [4.74, 8.342, 7.012], [1.331, 2.732, 0.283], [3.114, 10.931, 8.34], [8.597, 1.516, 5.469], [6.382, 1.177, 2.821], [0.605, 10.688, 10.964], [0.779, 1.191, 3.072], [7.991, 6.359, 3.972], [4.739, 5.397, 9.047], [5.824, 3.668, 6.316], [6.62, 10.373, 10.692], [3.523, 8.172, 10.212], [8.252, 6.004, 7.671], [2.504, 5.715, 5.886], [1.432, 8.902, 2.733], [3.224, 3.731, 3.46], [0.521, 0.297, 6.188], [9.023, 9.9, 7.965], [9.047, 3.483, 2.457], [6.062, 0.657, 7.551], [3.432, 0.292, 4.912], [10.743, 4.108, 5.457], [6.516, 7.296, 0.805]], "O": [[9.519, 4.768, 8.924], [2.901, 3.946, 1.33], [2.775, 8.752, 8.318], [0.067, 2.895, 2.011], [10.873, 10.283, 2.042], [8.565, 3.176, 0.518], [7.188, 10.382, 8.711], [4.583, 5.498, 3.108], [3.766, 3.947, 5.704], [3.647, 6.143, 10.771], [6.149, 8.235, 5.385], [5.119, 7.44, 8.822], [8.294, 0.513, 0.521], [7.467, 10.324, 3.115], [8.084, 10.453, 6.036], [6.529, 4.901, 4.76], [10.003, 7.362, 1.506], [0.535, 6.038, 6.572], [2.258, 9.316, 0.497], [10.685, 1.8, 4.842], [1.463, 4.732, 4.255], [9.854, 0.834, 7.354], [4.513, 10.412, 6.655], [1.263, 4.778, 10.602], [8.981, 3.441, 6.377], [5.133, 8.919, 0.419], [8.106, 2.053, 3.503], [8.912, 6.32, 5.817], [7.65, 6.249, 10.447], [9.707, 5.017, 3.676], [7.917, 8.81, 0.413], [2.405, 1.089, 6.676], [10.973, 9.265, 6.92], [8.068, 2.179, 9.298], [10.213, 9.535, 9.828], [6.589, 7.49, 2.829], [7.242, 4.892, 2.316], [10.485, 1.715, 10.324], [4.789, 0.039, 3.437], [5.52, 4.011, 10.448], [3.455, 8.83, 2.902], [2.912, 5.155, 8.023], [8.871, 7.812, 8.321], [4.823, 0.207, 9.425], [1.992, 0.894, 1.187], [3.623, 7.344, 5.589], [2.573, 1.878, 3.858], [6.537, 4.886, 7.933], [1.92, 6.456, 1.671], [5.337, 3.058, 3.122], [5.425, 0.88, 0.887], [6.527, 1.777, 5.885], [0.733, 3.49, 7.455], [8.953, 8.348, 4.14], [0.563, 7.277, 9.475], [0.752, 7.516, 4.06], [1.204, 10.768, 8.933], [2.662, 2.291, 9.622], [1.47, 10.448, 4.421], [4.887, 2.528, 7.97]], "Si": [[2.464, 5.366, 0.624], [5.942, 4.556, 3.246], [8.871, 1.767, 10.709]]}}, "run_times": ["r²SCAN response to a field in our DFT code, 4 runs (99 atoms): 26 to 31 s each on one H100."]}